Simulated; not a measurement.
{"formula": "Cr2GeC", "space_group": "R-3m", "property": "orbital make-up of the electronic states", "method": {"name": "r²SCAN, with Löwdin's projections of the states", "program": "our DFT code", "known_error": "In our tests on 61 crystals, our DFT code and VASP agreed within 0.05 eV on a centre and 1 point on a share nine times in ten, but another choice of orbitals often changes a share by 10 to 60% of itself, and typically moves a centre by 0.1 eV, or by 0.3 for an early metal's d and 0.7 for a metal's p."}, "notes": ["Our DFT code projects the states on free atoms' orbitals, made orthogonal by Löwdin's method, and our own script averages over energy, so counts and shares are approximate.", "A shell's centre is the mean energy of the middle 80% of its filled states, over all its element's atoms, and its marks are the means around their 10% and 90% points. Its count includes its share of the bonds, so a formally empty shell has one too.", "Energies are from the Fermi level, and states are counted down to −17 eV. A shell may have gaps between its marks, so its centre is a mean and needn't be a level. Weight in a distant band can pull a mark far out, and the centre too.", "Densities of states are of both spins, and are converged to about 5%, except beside narrow peaks and in dips. Those at the Fermi level are averaged over about 0.1 eV, so beside a steep edge they take in its tail.", "The rest of the states lies in shells that aren't named, such as most elements' outer s, or in no orbital, as between the atoms. Most metals' empty p shells aren't projected on, so their neighbours' counts and shares take in part of that weight.", "The remaining notes are on the crystal's structure and ground state.", "r²SCAN puts the magnetic metals Cr, Fe and Co too low in energy beside many of their compounds, so one that has been made can seem unstable, most of all where that element is among its competing phases.", "r²SCAN can give a metal moments that are too large, or that the real one lacks, and can choose the wrong order."], "caution": "The crystal's structure or ground state is in some doubt; see the notes after the results.", "values": {"filled_shells": {"Cr 3d": {"electrons_per_atom": 5.0, "centre_eV": -2.82, "lower_mark_eV": -6.6, "upper_mark_eV": -0.7}, "Ge 4s": {"electrons_per_atom": 1.5, "centre_eV": -8.9, "lower_mark_eV": -11.5, "upper_mark_eV": -4.3}, "Ge 4p": {"electrons_per_atom": 2.8, "centre_eV": -3.64, "lower_mark_eV": null, "upper_mark_eV": -1.0}, "C 2p": {"electrons_per_atom": 3.3, "centre_eV": -4.65, "lower_mark_eV": -6.3, "upper_mark_eV": -2.1}}, "states_at_the_fermi_level_per_eV_per_atom": 0.59, "mean_states_per_eV_per_atom_in_ranges_from_the_fermi_level": {"−1.5 to 0 eV": 0.56, "−0.3 to 0 eV": 0.6, "0 to 0.3 eV": 0.72, "0 to 1.5 eV": 0.66}, "shares_at_the_fermi_level_percent": {"Cr 3d": 76, "Ge 4p": 16, "C 2p": 4, "Ge 4s": 2, "the rest": 2}, "states_at_the_fermi_level_per_eV_per_atom_of_its_element": {"Cr 3d": 0.89, "Ge 4s": 0.038, "Ge 4p": 0.38, "C 2p": 0.093}}, "structure": {"cell": {"a": 3.016, "c": 18.379}, "sites": [["Cr", "6c", 0, 0, 0.2227], ["Ge", "3a", 0, 0, 0], ["C", "3b", 0, 0, 0.5]], "relaxed_in": "r²SCAN", "starting_structure": "a calculated one from the Alexandria database"}, "ground_state": {"method": "r²SCAN", "program": "our DFT code", "energy_above_hull_meV_per_atom": 27, "magnetic_order": "antiferromagnetic"}, "notes_on_the_results": {"notes": ["Part of Ge 4p lies far down, among the s bands, which pull its lower mark down to −8.4 eV, so that isn't given as a value.", "Within 1.5 eV of the Fermi level the density of states, per eV and atom and averaged over about 0.1 eV, is highest (0.84) at −1.15 eV. Within 1.5 eV of the Fermi level it is lowest (0.26) at −0.45 eV.", "The remaining notes are on the crystal's structure and ground state.", "The crystal's relaxation began in space group C2/m with 4 atoms in the primitive cell, and ended within 0.03 Å of the higher symmetry of space group R-3m.", "The crystal lies 27 meV per atom above another structure of this formula, one from the Materials Project in space group P6_3/mmc.", "Against the structure on which the magnetic orders were first compared, the lowest one's relaxation strains the crystal by up to 1.2% and shifts atoms by up to 0.05 Å."]}, "run_times": {"this_property": ["Our DFT code, r²SCAN single point with density of states (8 atoms, 14×14×14 k-mesh, 25×25×25 k-mesh for the density of states, spin-polarised): 94 s on 16 vCPUs (Intel Xeon)."]}}